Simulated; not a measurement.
{"formula": "Sc4SiN3", "space_group": "P6_3/mmc", "property": "Bader charges", "method": {"name": "r²SCAN, with Bader's analysis of the density", "program": "our DFT code", "known_error": "In our tests on over 100 crystals, our DFT code's and VASP's mean charges of an element differed by 0.01 e in the median, and by about 0.3 e at most, in perchlorates, where our DFT code's match a calculation with all the electrons."}, "notes": ["Sites are numbered by element in the order of the structure's list, and are given only where an element's atoms differ by 0.05 e or more.", "A Bader charge is not an oxidation state: in a salt it's usually smaller, and in an alloy it also counts how the atoms share the space.", "Our own script averages the atoms' charges, and gives any maximum of the density on a bond between two like atoms of a non-metal or metalloid to those atoms.", "Electrons between the atoms, as in an electride, count as an atom's unless the density has a maximum there."], "structure": {"cell": {"a": 3.2, "c": 23.791}, "sites": [["Sc", "4e", 0, 0, 0.1595], ["Sc", "4f", "1/3", "2/3", 0.0532], ["Si", "2c", "1/3", "2/3", 0.25], ["N", "2a", 0, 0, 0], ["N", "4f", "1/3", "2/3", 0.6108]], "relaxed_in": "r²SCAN", "starting_structure": "a calculated one from the Open Quantum Materials Database"}, "values": {"mean_charges_e": {"Sc": 1.76, "Si": -1.27, "N": -1.92}, "charges_of_unlike_sites_e": {"Sc1": 1.68, "Sc2": 1.83}, "mean_basin_volumes_Å3": {"Sc": 9.4, "Si": 25.4, "N": 14.2}}, "ground_state": {"method": "r²SCAN", "program": "our DFT code", "energy_above_hull_meV_per_atom": 70, "magnetic_order": "none"}, "run_times": {"this_property": ["Our DFT code, r²SCAN single point with Bader charges (16 atoms, 675 k-points): 22 s on 4 vCPUs (AMD EPYC)."]}}